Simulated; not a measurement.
{"title": "Sc dissolved in CoSi₂", "series": ["Guests in CoSi₂, on the Co site", "Guests in CoSi₂, on the Si site", "Sc in silicides, on a metal's site", "Sc in silicides, on a non-metal's site"], "method": "Plane-wave PAW DFT in our DFT code, in a neutral periodic cell of the ideal crystal, of fixed size, at 0 K, with no zero-point energy or spin–orbit coupling. The learned potential PET-OMat-S 1.0 proposed starting structures, and gives none of the values. r²SCAN relaxed them with quicker settings: a 2×2×2 k-mesh, a smearing of 0.2 eV, coarser grids, larger cores for a host's late metals, and plane waves that fade out around 390 eV. r²SCAN's energies are single points at those structures, on a 5×5×5 mesh (interpolated from a coarser one) with that cutoff at 510 eV and a search for lower electronic and magnetic states, and are extrapolated from a smearing of 0.1 eV to none. PBEsol, RPBE and optB86b-vdW gave single points on the coarse mesh, with spin only where r²SCAN has moments and with those structures stretched to each one's own lattice, and take r²SCAN's correction for the mesh.", "definitions": "A solution energy is that of putting one guest atom in the crystal, and is positive where that costs energy. The guest comes from hexagonal close-packed Sc. A removed host atom goes to a reservoir at either of two limits. Each is where the host meets that pure element (hexagonal close-packed Co; diamond-cubic Si) or, if that comes first, where the other element's vacancies cost nothing. Each method has its own limits, which are named as in r²SCAN. These are outer bounds, which ignore antisites, the host's other compounds and any that the guest would form. A relaxation volume is by how much the defect would swell a free crystal, from the cell's pressure. The strain energy is roughly what that swelling would take off the solution energy, and hasn't been taken off. A route's highest saddle includes the making of any vacancy, and so is its activation energy in equilibrium, along its easiest direction. Routes and sites that aren't listed aren't compared, and may be lower.", "known_errors": "These solution energies haven't been checked against measurements. In compounds, activation energies were on average 51% off the measured ones, and 9 of 10 were too high. That misses our mark for the values. In tests, a final mesh 1.6 times as dense moved 9 solution energies by 0.03 eV on average (0.9% of their size, and 0.06 eV at most). Cells of twice the size moved 15 solution energies by 0.05 eV on average (1.4% of their size, and 0.19 eV at most). VASP in our DFT code's place moved 9 solution energies by 0.01 eV on average (0.3% of their size, and 0.03 eV at most).", "doubts": ["Some of these results are doubtful; see the notes after them."], "host": {"name": "CoSi₂", "structure": "fluorite", "space_group": "Fm-3m (225)", "r²SCAN lattice constants, Å": [5.316, 5.316, 5.316], "r²SCAN bulk modulus, GPa": 197, "supercell": "192 sites, at least 15.04 Å from their images", "formation energy, eV per atom": {"r²SCAN": -0.41, "PBEsol": -0.58, "RPBE": -0.41, "optB86b-vdW": -0.45}, "r²SCAN mean Bader charges, e": {"Co": -1.16, "Si": 0.58}, "r²SCAN chemical potentials, in eV from the pure elements'": {"Co-rich": {"Co": 0.0, "Si": -0.62}, "Si-rich": {"Co": -1.23, "Si": 0.0}}}, "sites": {"on the Co site": {"solution energy, eV": {"against pure Co": {"r²SCAN": 2.97, "PBEsol": 3.21, "RPBE": 2.91, "optB86b-vdW": 2.97}, "Co-rich": {"r²SCAN": 2.97, "PBEsol": 3.21, "RPBE": 2.91, "optB86b-vdW": 2.97}, "Si-rich": {"r²SCAN": 1.74, "PBEsol": 1.47, "RPBE": 1.67, "optB86b-vdW": 1.62}}, "agreement": "r²SCAN, PBEsol, RPBE and optB86b-vdW put its value against pure Co from 2.91 to 3.21 eV, a spread of 10% of r²SCAN's value.", "in r²SCAN": {"guest's nearest atoms' distances, Å": {"Si": [2.5, 2.5, 2.57, 2.57, 2.72, 2.72, 2.82, 2.83], "Co": [3.15]}, "guest's Bader charge, e": 1.34, "guest's Bader volume, Å³": 10.5, "guest's moment, μB": 0.0, "relaxation volume, Å³": 16.6, "those distances in the perfect crystal, Å": {"Si": [2.3, 2.3, 2.3, 2.3, 2.3, 2.3, 2.3, 2.3]}, "guest's distance from the site, Å": 0.71, "largest move of a host atom, Å": 0.72, "strain energy of the fixed cell, eV": 0.07, "atoms around the guest (x y z from it, Å)": "Si -1.44 -1.11 1.71; Si -1.43 -1.10 -1.73; Si 1.89 -0.73 1.57; Si 1.88 -0.73 -1.59; Si -1.06 2.11 1.34; Si -1.06 2.10 -1.37; Si 1.63 1.87 -1.36; Si 1.64 1.87 1.34; Co -2.38 -2.07 -0.01; Co 0.32 -1.99 2.61; Co 0.31 -1.99 -2.64; Co 2.91 -1.94 -0.01"}}, "on the Si site": {"solution energy, eV": {"against pure Si": {"r²SCAN": 0.67, "PBEsol": 0.71, "RPBE": 0.49, "optB86b-vdW": 0.35}, "Co-rich": {"r²SCAN": 0.06, "PBEsol": -0.16, "RPBE": -0.13, "optB86b-vdW": -0.32}, "Si-rich": {"r²SCAN": 0.67, "PBEsol": 0.71, "RPBE": 0.49, "optB86b-vdW": 0.35}}, "agreement": "r²SCAN, PBEsol, RPBE and optB86b-vdW put its value against pure Si from 0.35 to 0.71 eV, a spread of 54% of r²SCAN's value.", "in r²SCAN": {"guest's nearest atoms' distances, Å": {"Co": [2.41, 2.41, 2.41, 2.41], "Si": [2.73, 2.74, 2.74, 2.74, 2.74, 2.74]}, "guest's Bader charge, e": 1.46, "guest's Bader volume, Å³": 9.6, "guest's moment, μB": 0.0, "relaxation volume, Å³": 10.1, "those distances in the perfect crystal, Å": {"Co": [2.3, 2.3, 2.3, 2.3], "Si": [2.66, 2.66, 2.66, 2.66, 2.66, 2.66]}, "guest's distance from the site, Å": 0.0, "largest move of a host atom, Å": 0.11, "strain energy of the fixed cell, eV": 0.03, "atoms around the guest (x y z from it, Å)": "Co -1.39 1.39 1.39; Co 1.39 1.39 -1.39; Co 1.39 -1.39 1.39; Co -1.39 -1.39 -1.39; Si 0.00 0.00 2.73; Si 0.00 2.74 0.00; Si 2.74 0.00 0.00; Si -2.74 0.00 0.00; Si 0.00 -2.74 0.00; Si 0.00 0.00 -2.74"}}}, "compared": {"Co-rich": {"lowest of these sites": {"r²SCAN": "Si site", "PBEsol": "Si site", "RPBE": "Si site", "optB86b-vdW": "Si site"}, "each route's highest saddle over the guest on its lowest site, eV": {"by Co vacancies": {"r²SCAN": 5.83, "PBEsol": 6.46, "RPBE": 5.69, "optB86b-vdW": 6.12}}}, "Si-rich": {"lowest of these sites": {"r²SCAN": "Si site", "PBEsol": "Si site", "RPBE": "Si site", "optB86b-vdW": "Si site"}, "each route's highest saddle over the guest on its lowest site, or in a pair with a vacancy where that lies lower, eV": {"by Co vacancies": {"r²SCAN": 2.76, "PBEsol": 2.29, "RPBE": 2.6, "optB86b-vdW": 2.77}}, "such a pair's depth under the lowest site, with its vacancy paid for and with no clusters, eV": {"on Co sites": {"r²SCAN": -0.37, "PBEsol": 0.16, "RPBE": -0.5, "optB86b-vdW": -0.57}}}}, "notes_on_the_results": {"doubts": ["The route by Co vacancies has doubts, which its own record lists."]}, "run_times": ["r²SCAN relaxation of the perfect supercell, in our DFT code (192 atoms): 121 s on 16 vCPUs (AMD EPYC).", "r²SCAN single points at the full cutoff, on the fine mesh with a search for lower electronic states, and on the coarse mesh, in our DFT code (192 atoms): 898 s on 32 vCPUs (AMD EPYC).", "single points in PBEsol, RPBE, optB86b-vdW, in our DFT code (192 atoms): 211 s on 8 vCPUs (AMD EPYC).", "relaxations of a reference crystal or molecule in each functional, in our DFT code, 8 runs (2 to 8 atoms): 6 to 29 s each on 8 vCPUs (AMD EPYC).", "a search for single sites' forms with the learned potential PET-OMat-S 1.0, which only proposes structures, 2 runs (192 atoms): 134 to 393 s each on 4 vCPUs (AMD EPYC).", "r²SCAN relaxations of one site, in our DFT code, 2 runs (192 atoms): 130 to 262 s each on 8 vCPUs (AMD EPYC).", "r²SCAN single points at the full cutoff, on the fine mesh with a search for lower electronic states, and on the coarse mesh, in our DFT code, 2 runs (192 atoms): 63 to 68 s each on one H100.", "single points in PBEsol, RPBE, optB86b-vdW, in our DFT code, 2 runs (192 atoms): 16 to 18 s each on one H100."]}